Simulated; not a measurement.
{"formula": "Sc4Pd2Cu", "space_group": "R-3m", "property": "optical response and colour of a metal", "method": {"name": "r²SCAN", "program": "dft", "known_error": "In our tests on 21 metals, its reflectance near 633 nm missed the measured one by 4 percentage points in the median, but by 19 to 28 in copper, TiN and AuAl₂, and in an earlier test by 38 in VN."}, "notes": ["The spectrum is that of independent particles, without local fields or spin–orbit coupling. The free electrons' damping isn't calculated, but taken as 0.1 eV. The transitions between bands are smeared by 0.1 eV, and their lifetimes, which would smooth peaks and dips, are left out.", "A reflectance is a flat surface's at normal incidence, and the colour is that of its mirror reflection in daylight. They and ε are means over polarisations. The film is free-standing and has that mean ε, and the sunlight is AM1.5G. The sphere is far smaller than the wavelength, and a value for a range is a mean over photon energy. The dip is the lowest clear local minimum from 390 to 750 nm, and its place is only rough.", "The lowest plasmon is taken as the first energy at which ε₁ rises through zero with an ε₂ under 2, or under 5 if that zero is sharp. The strongest peak of energy loss can lie far higher. Over 8 eV ε₁ often grazes zero, so the plasmon can be many eV wide, and another zero could have counted. Its energy hasn't been tested against measurement."], "values": {"unscreened_plasma_energy_of_free_electrons_eV": 3.48, "polarisation_of_plasmon_and_onset": "none, as they are those of the mean ε", "lowest_plasmon_eV": 11.76, "interband_onset_eV": null, "reflectance_percent": {"450 nm": 26, "550 nm": 44, "633 nm": 53, "650 nm": 53}, "permittivity_at_633_nm": {"ε1": -4.1, "ε2": 9.4}, "dip_in_reflectance": {"wavelength_nm": 460, "reflectance_percent": 26}, "interband_ε2": {"0.5 eV": 102, "0.75 eV": 55, "1 eV": 30, "1.25 eV": 20, "1.5 eV": 12, "2 eV": 8.9, "3 eV": 7.4, "5 eV": 8.6}, "plasmonic_quality_−ε1/ε2_at_633_nm": 0.44, "colour_CIELAB": {"L*": 72, "a*": 1, "b*": 21, "C*": 21}, "sunlight_absorbed_by_an_opaque_piece_percent": 42, "daylight_through_a_10_nm_film_percent": 48, "width_of_hyperbolic_range_eV": 0.0, "absorption_of_a_small_sphere_in_water_um2_per_um3": {"400 to 700 nm": 26, "700 to 1350 nm": 7.4}, "mean_interband_ε2_from_800_to_2500_nm": 39}, "structure": {"cell": {"a": 4.603, "c": 22.331}, "sites": [["Sc", "6c", 0, 0, 0.1265], ["Sc", "6c", 0, 0, 0.3773], ["Pd", "6c", 0, 0, 0.2525], ["Cu", "3a", 0, 0, 0]], "relaxed_in": "r²SCAN", "starting_structure": "a calculated one from the Alexandria database"}, "ground_state": {"method": "r²SCAN", "program": "dft", "energy_above_hull_meV_per_atom": 78, "magnetic_order": "none"}, "notes_on_the_results": {"notes": ["The mean ε₁ first rises through zero at 2.53 eV, but with an ε₂ of 5.6 that is too damped to count as a plasmon. The lowest zero that is sharp, or has little loss, is the plasmon at 11.76 eV.", "Up to 8 eV, the mean ε₂ of the transitions between bands has local peaks of 10 at 3.4 eV and 10 at 4.4 eV. It is already over 1 at 0.3 eV, the lowest energy that is looked at, so no onset is given. A clear window, in which it stays under 1 just above the plasmon, is looked for only where the plasmon lies under 5 eV.", "At 633 nm, depending on the polarisation, it reflects 51% across c and 55% along c, a contrast of 4 points.", "Between 0.5 and 5 eV, a small sphere of it in water absorbs with its most prominent peak at 2.48 eV, where its cross-section for each volume is 36 μm² per μm³ and ε is −1.1 + 5.2i for the polarisation that absorbs most. By 5 eV that cross-section has risen further, to 54. The sphere's plasmon needs ε₁ near −3.5 and a small ε₂.", "From 4.81 eV to 5.04 eV, ε₁ is negative for one polarisation and positive for another, and that is the widest of several such stretches. But to count as hyperbolic it has to be larger in size than ε₂ in both, and no such range is 0.05 eV wide. Within that stretch it comes nearest at 4.91 eV, where ε is −0.40 + 8.8i across c and 0.40 + 8.8i along c."]}, "run_times": {"this_property": ["r²SCAN single point with independent-particle optics (7 atoms, 500 k-points, 121 bands, k·p interpolation between the k-points): 2.3 min on 4 vCPUs (Intel Xeon)."]}}